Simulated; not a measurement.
{"formula": "Ba2CeAcSe4", "space_group": "P2/m", "property": "band gap", "method": {"name": "HSE06, without phonons or spin–orbit coupling", "program": "dft", "known_error": "In our tests HSE06 left no gap in two magnets that are measured to have one of about 1 eV or more."}, "notes": ["The calculation keeps the crystal's symmetry, so it could miss a gap that needs orbitals or charges to order, or atoms to pair.", "The remaining notes are on the crystal's structure and ground state.", "r²SCAN leaves the 4f electron of trivalent Ce at the Fermi level, which can make an insulator a metal. A partly filled 4f shell has several states in r²SCAN, and a calculation can end in one that is up to 0.1 eV per atom above the lowest.", "r²SCAN+rVV10 can give a metal moments that are too large, or that the real one lacks, and can choose the wrong order."], "caution": "Some of these results are doubtful; see the notes after them.", "structure": {"cell": {"a": 7.738, "b": 4.469, "c": 7.872, "beta": 109.14}, "sites": [["Ba", "1a", 0, 0, 0], ["Ba", "1e", 0.5, 0.5, 0], ["Ce", "1f", 0, 0.5, 0.5], ["Ac", "1g", 0.5, 0, 0.5], ["Se", "2m", 0.2367, 0, 0.729], ["Se", "2n", 0.2495, 0.5, 0.2672]], "relaxed_in": "r²SCAN+rVV10", "starting_structure": "a calculated one from the Alexandria database"}, "values": {"band_gap_eV": 0.0}, "ground_state": {"method": "r²SCAN+rVV10", "program": "dft", "energy_above_hull_meV_per_atom": 20, "band_gap_eV": 0.0, "band_gap_with_spin_orbit_eV": 0.0, "magnetic_order": "antiferromagnetic", "kind_of_order_is_decided_in_this_method": false}, "notes_on_the_results": {"notes": ["HSE06's state is the lower of two that were found with the d or f orbitals filled differently, by 1 meV per atom.", "The remaining notes are on the crystal's structure and ground state.", "The magnetic order is undecided, since the lowest states are too close to rank with confidence."]}, "run_times": {"this_property": ["HSE06 single point with band energies, 2 runs (16 atoms, 8 k-points, bands at 5 k-points, spin-polarised): 8.9 to 16 min each on 32 vCPUs (Intel Xeon).", "PBEsol+U single point, 2 runs (16 atoms, 6 k-points, spin-polarised): 39 s to 16 min each on 4 vCPUs (Intel Xeon).", "PBEsol+U search for the lowest filling of the orbitals (16 atoms, 6 k-points, spin-polarised, light settings): 1.9 min on 4 vCPUs (Intel Xeon).", "Together these used 14 vCPU-hours."]}}